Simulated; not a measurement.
{"formula": "Be2B", "space_group": "Fm-3m", "property": "relaxed structure and ground state", "method": {"name": "LDA", "program": "dft", "in_general": "The crystal is relaxed with density functional theory in a plane-wave PAW code, using LDA, the local density approximation, with spin. DFT starts from a learned potential's guess (PET-MAD or PET-OMat) where that lies near the starting structure, and from the starting structure too where the guess goes far. A few collinear magnetic orders are tried wherever a moment survives, and the relaxation keeps the starting symmetry unless such an order lowers it. All this is at 0 K, for perfectly ordered crystals, without zero-point energy, spin–orbit coupling, a Hubbard U or long-range dispersion forces.", "caveats": ["Its PAW files were made for PBE, and in tests two programs' LDA formation energies typically differed by 0.01 eV per atom, and by 0.02 in oxides."]}, "values": {"volume_Å3_per_atom": 7.63, "density_g_per_cm3": 2.09, "formation_energy_eV_per_atom": 0.047, "band_gap_eV": 0.0, "magnetic_order": "none"}, "structure": {"cell": {"a": 4.506}, "sites": [["Be", "8c", 0.25, 0.25, 0.25], ["B", "4a", 0, 0, 0]], "relaxed_in": "LDA", "starting_structure": "a measured one from the Crystallography Open Database", "before_relaxation": {"space_group": "Fm-3m", "cell": {"a": 4.67}, "sites": [["Be", "8c", 0.25, 0.25, 0.25], ["B", "4a", 0, 0, 0]]}}, "measured": ["Measured at an unlisted temperature: a = 4.670 Å (Wyckoff, Crystal Structures, volume 1, 1963; COD 9009052). The relaxed volume is 10.2% smaller."], "notes_on_the_results": {"notes": ["Relaxed Be₂B: space group Fm-3m, 3 atoms in the primitive cell, 7.63 Å³ per atom, 2.09 g/cm³", "Neighbours: Be has 4 B at 1.95 Å and 6 Be at 2.25 Å [BeB₄ tetrahedron]. B has 8 Be at 1.95 Å [BBe₈ cube].", "Formation energy: 0.047 eV per atom, from hcp Be (space group P6_3/mmc) and α-rhombohedral B (space group R-3m).", "Magnetism: no moments survive from a start with parallel spins.", "Band gap (LDA): none, so it is a metal. The density of states at the Fermi level, averaged over about 0.1 eV, is 0.25 per eV per atom."]}, "run_times": {"this_calculation": ["LDA single point, 3 runs (3 atoms): from 1 s (7×7×7 k-mesh, spin-polarised) to 1 s (11×11×11 k-mesh, light settings) on 4 vCPUs, summing to 3 s.", "LDA relaxation, 2 runs (3 atoms): 1 s (12×12×12 k-mesh, 2 steps) and 3 s (21×21×21 k-mesh, 4 steps) on 4 vCPUs.", "LDA single point with band energies (3 atoms, 12×12×12 k-mesh, bands at 298 k-points): 1 s on 4 vCPUs (AMD EPYC).", "Together these used 32 vCPU-seconds."]}}